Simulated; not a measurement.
{"material": "AgMg(110) on B-ended MgB₂(10−14) (aluminium diboride structure)", "family": "metal films on borides", "design": {"metal": "AgMg(110)", "substrate": "MgB2(10-14):B"}, "interface": "AgMg(110) on B-ended MgB₂(10−14) (aluminium diboride structure)", "metal_structure": "caesium chloride", "model": "A clean film on a clean face, at 0 K. It is strained to a common cell with at least six of its atoms to a layer, and never to a smaller one or a multiple of that, even where the two lattices match, so it usually meets the face at many different sites. The work of adhesion is the work to part them, or twice the metal's surface energy if that is less. The contact angle follows from it by the Young–Dupré equation.", "method": "r²SCAN+rVV10 with PAW at 450 eV, in the DFT code. The learned potential PET-MAD searched for the face's reconstruction and the film's placing, and DFT relaxed the lowest that it found, with the ceramic's lower half held and the film's outer layers rigid. There is no dipole correction. Each material's crystal and surface energy, and an insulator's band edges, were calculated once beforehand, and aren't among this design's timed runs.", "check_against_measurements": {"summary": "The work of adhesion was compared with published wetting, mostly read at second hand (Samsonov 1973, Passerone 2006 and 2007, and others). Nearly all is of liquid drops, whose works were divided by 0.78, the median ratio of the liquids' measured tensions to the calculated surface energies. On 18 pairs, changes were 1.21 J/m² off, against 1.36 for predicting none. All 18 were calculated to wet fully, though 13 were measured at over 90°, perhaps on oxidised faces. Each value is then twice the metal's surface energy, whatever the substrate. With one disputed pair, Cu on TiB₂, the method is no better than predicting no change. The height is unchecked. Those pairs are all on TiB₂, ZrB₂ and HfB₂, so the other borides are unchecked, as are films of Sb, Bi and compounds.", "properties": {"work of adhesion": {"bar": "missed, with an error in a change of 1.21 J/m² where at most 0.45 was allowed, and 55% of signs right where 80% were needed", "least_change_taken_as_resolved": "1.3 J/m²"}}}, "warnings": ["This face's ending names its highest atoms, or an ionic crystal's highest cation, which needn't make up its whole outer plane.", "To fit the cell, the film is strained by over 7% in one direction, far more than a thick film would hold. The work to part is that strained film's, while the metal's surface energy, which sets the contact angle and caps the work of adhesion, is the unstrained one.", "The film is perfectly ordered, and none of its elements is let gather at a face. Its contact angle is only formal."], "caution": "Some of these results are doubtful; see the notes after them.", "work_of_adhesion_J_per_m2": 1.63, "work_to_part_J_per_m2": 1.63, "work_to_part_before_sides_relax_J_per_m2": 2.03, "work_to_part_by_PET_MAD_J_per_m2": 1.33, "given_back_as_sides_relax_J_per_m2": {"film": 0.24, "ceramic": 0.16}, "contact_angle_degrees": 61, "metal_surface_energy_J_per_m2": 1.09, "ceramic_surface_energy_mean_of_both_faces_J_per_m2": 2.19, "first_layer_above_highest_ceramic_atom_angstrom": 1.34, "first_layer_to_nearest_ceramic_atom": {"Ag–B": {"least_angstrom": 2.28, "mean_angstrom": 3.27, "film_atoms": 7, "film_atoms_near_the_least": 3, "near_means_within_angstrom": 0.35}, "Ag–Mg": {"least_angstrom": 2.71, "mean_angstrom": 3.49, "film_atoms": 7, "film_atoms_near_the_least": 3, "near_means_within_angstrom": 0.35}, "Mg–B": {"least_angstrom": 2.2, "mean_angstrom": 3.25, "film_atoms": 7, "film_atoms_near_the_least": 4, "near_means_within_angstrom": 0.35}, "Mg–Mg": {"least_angstrom": 2.95, "mean_angstrom": 3.43, "film_atoms": 7, "film_atoms_near_the_least": 5, "near_means_within_angstrom": 0.35}}, "in_the_top_angstrom_of_a_cell_of_the_bare_face": "2 B", "area_angstrom2": 103.0, "film_principal_strains": [0.0514, -0.0848], "angle_as_laid_between_film_shortest_in_plane_bond_and_face_shortest_repeat_degrees": 16.9, "k_mesh": [3, 2, 1], "crystals": ["MgB₂ is indexed in P6/mmm, with a = 3.067 Å, c = 3.504 Å, as DFT relaxed it. It started from the Crystallography Open Database's entry 1000026, which PET-MAD relaxed first.", "AgMg is indexed in Pm-3m, with a = 3.288 Å, as DFT relaxed it. It started from the Crystallography Open Database's entry 1509456, which PET-MAD relaxed first."], "structure_relaxed_by_PET_MAD": {"cell_angstrom": [[4.424, -8.069, 0.0], [9.811, 5.379, 0.0], [0.0, 0.0, 27.881]], "elements": ["B", "B", "B", "B", "B", "B", "Mg", "Mg", "Mg", "B", "B", "B", "B", "B", "B", "Mg", "Mg", "Mg", "B", "B", "B", "B", "B", "B", "Mg", "Mg", "Mg", "B", "B", "B", "B", "B", "B", "Mg", "Mg", "Mg", "B", "B", "B", "B", "B", "B", "Mg", "Mg", "Mg", "B", "B", "B", "B", "B", "B", "Mg", "Mg", "Mg", "B", "B", "B", "B", "B", "B", "Mg", "Mg", "Mg", "B", "B", "B", "B", "B", "B", "Mg", "Mg", "Mg", "B", "B", "B", "B", "B", "B", "Mg", "Mg", "Mg", "B", "B", "B", "B", "B", "B", "Mg", "Mg", "Mg", "Mg", "Mg", "Mg", "Mg", "Mg", "Mg", "Mg", "Ag", "Ag", "Ag", "Ag", "Ag", "Ag", "Ag", "Mg", "Mg", "Mg", "Mg", "Mg", "Mg", "Mg", "Ag", "Ag", "Ag", "Ag", "Ag", "Ag", "Ag", "Mg", "Mg", "Mg", "Mg", "Mg", "Mg", "Mg", "Ag", "Ag", "Ag", "Ag", "Ag", "Ag", "Ag", "Mg", "Mg", "Mg", "Mg", "Mg", "Mg", "Mg", "Ag", "Ag", "Ag", "Ag", "Ag", "Ag", "Ag"], "positions_angstrom": [[1.768, 0.26, 13.594], [2.537, -2.841, 13.784], [4.913, -4.936, 13.377], [1.947, -1.344, 13.88], [3.589, -4.017, 13.792], [5.213, -6.526, 13.684], [8.639, -5.839, 12.861], [5.718, -0.458, 12.858], [7.175, -3.079, 12.87], [1.055, -0.992, 12.503], [2.415, -3.812, 12.431], [4.067, -6.357, 12.51], [5.355, -7.421, 12.13], [2.389, -2.061, 12.213], [3.803, -4.736, 12.132], [7.307, 2.188, 12.095], [8.787, -0.451, 12.008], [10.271, -3.143, 12.266], [2.468, 1.33, 11.629], [3.912, -1.358, 11.629], [5.404, -4.051, 11.718], [3.899, 0.355, 11.435], [5.349, -2.308, 11.452], [6.863, -5.011, 11.44], [8.85, 4.884, 11.244], [10.301, 2.193, 11.219], [11.793, -0.504, 11.184], [5.406, 1.194, 11.0], [6.864, -1.502, 10.975], [8.357, -4.18, 11.011], [9.841, -5.111, 10.784], [6.873, 0.251, 10.716], [8.365, -2.436, 10.766], [1.997, -0.644, 10.262], [3.46, -3.314, 10.272], [4.954, -6.004, 10.24], [6.902, 3.785, 10.282], [8.369, 1.084, 10.203], [9.854, -1.616, 10.237], [8.373, 2.844, 9.94], [9.843, 0.145, 9.9], [11.327, -2.541, 9.959], [3.462, 1.898, 9.575], [4.937, -0.791, 9.575], [6.412, -3.481, 9.575], [9.843, 3.648, 9.298], [11.318, 0.958, 9.298], [12.792, -1.732, 9.298], [0.032, 0.017, 9.02], [1.507, -2.672, 9.02], [2.982, -5.362, 9.02], [6.412, 1.767, 8.743], [7.887, -0.923, 8.743], [9.362, -3.613, 8.743], [5.926, -7.245, 8.366], [2.976, -1.866, 8.366], [4.451, -4.555, 8.366], [2.994, -0.107, 8.075], [4.469, -2.797, 8.075], [5.944, -5.486, 8.075], [12.321, -3.738, 7.988], [9.371, 1.641, 7.988], [10.846, -1.049, 7.988], [4.509, 0.724, 7.597], [5.984, -1.966, 7.597], [7.459, -4.655, 7.597], [4.522, 2.479, 7.342], [5.997, -0.21, 7.342], [7.472, -2.9, 7.342], [0.997, -1.198, 7.135], [2.472, -3.888, 7.135], [3.946, -6.578, 7.135], [10.484, -4.745, 6.784], [7.535, 0.634, 6.784], [9.01, -2.055, 6.784], [7.488, 2.355, 6.537], [8.963, -0.335, 6.537], [10.437, -3.024, 6.537], [7.064, -6.62, 6.256], [4.115, -1.241, 6.256], [5.589, -3.931, 6.256], [8.981, 3.203, 5.812], [10.456, 0.513, 5.812], [11.931, -2.176, 5.812], [12.931, -3.375, 5.639], [9.982, 2.004, 5.639], [11.456, -0.685, 5.639], [5.636, 1.342, 5.5], [7.111, -1.348, 5.5], [8.586, -4.038, 5.5], [17.908, -4.953, 15.576], [14.356, -2.54, 15.415], [25.294, -2.344, 14.267], [20.085, -1.818, 15.508], [16.295, 0.492, 15.291], [21.91, 0.636, 15.077], [23.233, -4.445, 15.197], [20.584, -4.608, 15.384], [17.408, -2.166, 15.395], [17.97, -7.946, 15.701], [22.567, -1.894, 14.37], [19.051, 0.904, 15.103], [14.87, -5.243, 15.45], [21.442, 3.275, 15.526], [19.314, -6.28, 17.787], [16.054, -3.656, 17.748], [12.721, -1.056, 17.884], [21.538, -3.501, 17.758], [18.172, -0.762, 17.696], [23.545, -1.117, 17.509], [20.326, 1.751, 17.638], [18.825, -3.476, 17.666], [15.454, -0.949, 17.67], [16.509, -6.394, 17.694], [20.901, -0.849, 17.916], [17.604, 1.925, 17.529], [23.09, 1.592, 17.629], [24.26, -3.678, 17.828], [17.669, -4.956, 20.057], [14.371, -2.267, 20.057], [25.308, -2.267, 20.057], [19.84, -2.267, 20.057], [16.542, 0.423, 20.057], [22.011, 0.423, 20.057], [23.138, -4.956, 20.057], [20.403, -4.956, 20.057], [17.105, -2.267, 20.057], [18.232, -7.646, 20.057], [22.574, -2.267, 20.057], [19.276, 0.423, 20.057], [14.934, -4.956, 20.057], [21.448, 3.113, 20.057], [19.318, -6.301, 22.381], [16.02, -3.611, 22.381], [12.722, -0.922, 22.381], [21.489, -3.611, 22.381], [18.191, -0.922, 22.381], [23.66, -0.922, 22.381], [20.362, 1.768, 22.381], [18.754, -3.611, 22.381], [15.457, -0.922, 22.381], [16.583, -6.301, 22.381], [20.925, -0.922, 22.381], [17.628, 1.768, 22.381], [23.096, 1.768, 22.381], [24.223, -3.611, 22.381]]}, "structure_relaxed_by_DFT": {"cell_angstrom": [[4.424, -8.069, 0.0], [9.811, 5.379, 0.0], [0.0, 0.0, 27.881]], "elements": ["B", "B", "B", "B", "B", "B", "Mg", "Mg", "Mg", "B", "B", "B", "B", "B", "B", "Mg", "Mg", "Mg", "B", "B", "B", "B", "B", "B", "Mg", "Mg", "Mg", "B", "B", "B", "B", "B", "B", "Mg", "Mg", "Mg", "B", "B", "B", "B", "B", "B", "Mg", "Mg", "Mg", "B", "B", "B", "B", "B", "B", "Mg", "Mg", "Mg", "B", "B", "B", "B", "B", "B", "Mg", "Mg", "Mg", "B", "B", "B", "B", "B", "B", "Mg", "Mg", "Mg", "B", "B", "B", "B", "B", "B", "Mg", "Mg", "Mg", "B", "B", "B", "B", "B", "B", "Mg", "Mg", "Mg", "Mg", "Mg", "Mg", "Mg", "Mg", "Mg", "Mg", "Ag", "Ag", "Ag", "Ag", "Ag", "Ag", "Ag", "Mg", "Mg", "Mg", "Mg", "Mg", "Mg", "Mg", "Ag", "Ag", "Ag", "Ag", "Ag", "Ag", "Ag", "Mg", "Mg", "Mg", "Mg", "Mg", "Mg", "Mg", "Ag", "Ag", "Ag", "Ag", "Ag", "Ag", "Ag", "Mg", "Mg", "Mg", "Mg", "Mg", "Mg", "Mg", "Ag", "Ag", "Ag", "Ag", "Ag", "Ag", "Ag"], "positions_angstrom": [[1.692, 0.238, 13.632], [2.509, -2.836, 13.823], [4.894, -4.934, 13.418], [1.984, -1.319, 13.905], [3.564, -3.995, 13.815], [5.216, -6.507, 13.739], [8.608, -5.842, 12.857], [5.688, -0.452, 12.85], [7.161, -3.093, 12.852], [1.055, -0.988, 12.521], [2.381, -3.829, 12.485], [4.046, -6.365, 12.538], [5.334, -7.427, 12.152], [2.376, -2.067, 12.255], [3.784, -4.748, 12.171], [7.292, 2.184, 12.107], [8.759, -0.458, 12.038], [10.252, -3.152, 12.226], [2.444, 1.334, 11.591], [3.884, -1.365, 11.622], [5.374, -4.066, 11.72], [3.866, 0.351, 11.413], [5.32, -2.318, 11.45], [6.828, -5.015, 11.406], [8.831, 4.87, 11.23], [10.289, 2.163, 11.213], [11.766, -0.521, 11.2], [5.387, 1.193, 10.997], [6.846, -1.502, 10.98], [8.337, -4.185, 11.003], [9.829, -5.114, 10.768], [6.86, 0.25, 10.724], [8.353, -2.434, 10.762], [1.98, -0.656, 10.272], [3.442, -3.331, 10.285], [4.934, -6.023, 10.251], [6.888, 3.775, 10.258], [8.355, 1.077, 10.202], [9.832, -1.616, 10.227], [8.375, 2.841, 9.928], [9.839, 0.143, 9.892], [11.327, -2.54, 9.938], [3.462, 1.898, 9.575], [4.937, -0.791, 9.575], [6.412, -3.481, 9.575], [9.843, 3.648, 9.298], [11.318, 0.958, 9.298], [12.792, -1.732, 9.298], [0.032, 0.017, 9.02], [1.507, -2.672, 9.02], [2.982, -5.362, 9.02], [6.412, 1.767, 8.743], [7.887, -0.923, 8.743], [9.362, -3.613, 8.743], [5.926, -7.245, 8.366], [2.976, -1.866, 8.366], [4.451, -4.555, 8.366], [2.994, -0.107, 8.075], [4.469, -2.797, 8.075], [5.944, -5.486, 8.075], [12.321, -3.738, 7.988], [9.371, 1.641, 7.988], [10.846, -1.049, 7.988], [4.509, 0.724, 7.597], [5.984, -1.966, 7.597], [7.459, -4.655, 7.597], [4.522, 2.479, 7.342], [5.997, -0.21, 7.342], [7.472, -2.9, 7.342], [0.997, -1.198, 7.135], [2.472, -3.888, 7.135], [3.946, -6.578, 7.135], [10.484, -4.745, 6.784], [7.535, 0.634, 6.784], [9.01, -2.055, 6.784], [7.488, 2.355, 6.537], [8.963, -0.335, 6.537], [10.437, -3.024, 6.537], [7.064, -6.62, 6.256], [4.115, -1.241, 6.256], [5.589, -3.931, 6.256], [8.981, 3.203, 5.812], [10.456, 0.513, 5.812], [11.931, -2.176, 5.812], [12.931, -3.375, 5.639], [9.982, 2.004, 5.639], [11.456, -0.685, 5.639], [5.636, 1.342, 5.5], [7.111, -1.348, 5.5], [8.586, -4.038, 5.5], [17.989, -4.931, 15.539], [14.374, -2.522, 15.474], [25.234, -2.322, 14.309], [20.036, -1.871, 15.51], [16.303, 0.501, 15.312], [21.925, 0.58, 15.121], [23.274, -4.588, 15.172], [20.636, -4.609, 15.372], [17.389, -2.187, 15.387], [17.977, -7.916, 15.722], [22.543, -1.976, 14.512], [19.059, 0.746, 15.201], [14.895, -5.214, 15.458], [21.501, 3.275, 15.359], [19.34, -6.275, 17.775], [16.091, -3.632, 17.74], [12.705, -1.073, 17.84], [21.564, -3.488, 17.728], [18.161, -0.772, 17.664], [23.578, -1.097, 17.492], [20.373, 1.769, 17.588], [18.848, -3.481, 17.692], [15.439, -0.935, 17.69], [16.547, -6.364, 17.72], [20.91, -0.832, 17.856], [17.64, 1.93, 17.569], [23.132, 1.594, 17.655], [24.268, -3.676, 17.746], [17.68, -4.951, 20.041], [14.383, -2.261, 20.041], [25.32, -2.261, 20.041], [19.852, -2.261, 20.041], [16.554, 0.428, 20.041], [22.022, 0.428, 20.041], [23.149, -4.951, 20.041], [20.415, -4.951, 20.041], [17.117, -2.261, 20.041], [18.244, -7.641, 20.041], [22.586, -2.261, 20.041], [19.288, 0.428, 20.041], [14.946, -4.951, 20.041], [21.459, 3.118, 20.041], [19.329, -6.296, 22.366], [16.032, -3.606, 22.366], [12.734, -0.916, 22.366], [21.5, -3.606, 22.366], [18.203, -0.916, 22.366], [23.671, -0.916, 22.366], [20.374, 1.773, 22.366], [18.766, -3.606, 22.366], [15.468, -0.916, 22.366], [16.595, -6.296, 22.366], [20.937, -0.916, 22.366], [17.639, 1.773, 22.366], [23.108, 1.773, 22.366], [24.235, -3.606, 22.366]]}, "notes_on_the_results": {"warnings": ["The first layer has been pulled out of shape. For 1 of its 7 Mg, the nearest atom of the film's other layers is 3.79 Å away, against 2.90 Å as it was laid. Parting the film just behind that layer wasn't calculated."]}, "run_times": ["search of a film's placings with PET-MAD (146 atoms): 192 s on 16 vCPUs (AMD EPYC).", "r²SCAN+rVV10 relaxation of a slab, 5 runs (56 to 146 atoms): 27 to 580 s each on 16 vCPUs (AMD EPYC, Intel Xeon)."]}